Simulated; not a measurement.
{"formula": "HfRu3B", "space_group": "Pm-3m", "property": "electric field gradients and quadrupole couplings", "method": {"name": "r²SCAN", "program": "dft", "known_error": "In our tests on 74 crystals, 83 quadrupole couplings of various elements lay typically 10% from the measured ones, and within 25% four times in five, though small ones can be far off."}, "notes": ["The gradients are for atoms at rest. Vzz is the tensor's principal value of largest size. A coupling is the size of eQVzz/h, for the isotope's tabulated quadrupole moment Q (Stone, IAEA, INDC(NDS)-0833, 2021).", "Spin–orbit coupling is left out, which can move the gradients at and beside Hf. In our tests it moved some heavy elements' by next to nothing, and Bi's in Bi₂Se₃ by over half."], "values": {"sites": {"Hf": {"Vzz_1e21_V_per_m2": 0.0}, "Ru": {"Vzz_1e21_V_per_m2": -9.0, "asymmetry": 0.0, "Vzz_axis": "along ⟨100⟩ (towards a neighbouring B)", "isotope": "101Ru", "quadrupole_coupling_size_MHz": 100, "highest_NQR_line_MHz": 30.0}, "B": {"Vzz_1e21_V_per_m2": 0.0}}}, "structure": {"cell": {"a": 4.091}, "sites": [["Hf", "1a", 0, 0, 0], ["Ru", "3c", 0, 0.5, 0.5], ["B", "1b", 0.5, 0.5, 0.5]], "relaxed_in": "r²SCAN", "starting_structure": "a calculated one, made by putting other elements into a structure from the Materials Project or the Crystallography Open Database and relaxing it with the learned potential PET-OMat"}, "ground_state": {"method": "r²SCAN", "program": "dft", "energy_above_hull_meV_per_atom": 19, "magnetic_order": "none"}, "notes_on_the_results": {"notes": ["Among the atoms of Ru, Vzz lies along 3 different directions.", "By Löwdin's projections, Ru's d orbitals hold 7.27 electrons, and dxy + dx²−y² − (dxz + dyz)/2 − dz² is +0.22, with z along the axis of Vzz. These counts move charge from anions to cations, so they compare only between sites with like neighbours, and to about 0.03 electron. A positive imbalance makes Vzz more positive, but uneven p orbitals, which aren't counted, often outweigh it."]}, "run_times": {"this_property": ["r²SCAN single point with electric field gradients, 2 runs (5 atoms): 9 s (2,916 k-points) and 15 s (5,488 k-points) on 4 vCPUs (AMD EPYC).", "r²SCAN single point (5 atoms, 1,372 k-points): 5 s on 4 vCPUs (AMD EPYC).", "Together these used 1.9 vCPU-minutes."]}}